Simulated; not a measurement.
{"formula": "AgCdInS3", "space_group": "Cm", "property": "band gap under pressure", "method": {"name": "r²SCAN+rVV10, from cells of slightly less and more volume with the shape and atoms relaxed, at 0 K", "program": "dft", "known_error": "In our tests of r²SCAN on nine mostly stiff crystals without moments, the gap's dE/d ln V was on average 1.0 eV from the measured one and its dE/dP 7 meV per GPa, though a soft crystal's error per GPa can be many times that."}, "notes": ["The remaining notes are on the crystal's structure and ground state.", "r²SCAN+rVV10 puts Cu's and Ag's filled d levels too high, so such a compound's gap is typically 0.6 to 1.1 eV too narrow, and can close."], "structure": {"cell": {"a": 13.647, "b": 4.076, "c": 5.87, "beta": 115.59}, "sites": [["Ag", "2a", 0, 0, 0], ["Cd", "2a", 0.3358, 0, 0.3373], ["In", "2a", 0.6627, 0, 0.6511], ["S", "2a", 0.167, 0, 0.9073], ["S", "2a", 0.5004, 0, 0.2547], ["S", "2a", 0.829, 0, 0.5848]], "relaxed_in": "r²SCAN+rVV10", "starting_structure": "a calculated one, made by putting other elements into a structure from the Materials Project or the Crystallography Open Database and relaxing it with the learned potential PET-OMat"}, "values": {"gap_slope_with_pressure_meV_per_GPa": 29.1, "gap_slope_with_log_volume_eV": -1.8, "least_direct_gap_slope_with_log_volume_eV": -1.69, "hydrostatic_bulk_modulus_GPa": 61.9}, "ground_state": {"method": "r²SCAN+rVV10", "program": "dft", "energy_above_hull_meV_per_atom": 20, "band_gap_eV": 0.56, "magnetic_order": "none"}, "notes_on_the_results": {"notes": ["With 2% less and more volume (steps of 0.02 in ln V), and the shape and atoms relaxed, the pressure changes by +1.30 and −1.18 GPa, which is a bulk modulus of 61.9 GPa. Each 1% of volume changes a by 0.30%, b by 0.36% and c by 0.33%, and the angles too.", "The r²SCAN+rVV10 gap changes by +37 meV when squeezed and by −35 meV when stretched, so dE/d ln V is −1.80 eV and dE/dP is 29.1 meV per GPa.", "The least direct gap changes by +35 meV when squeezed and by −33 meV when stretched, so its dE/d ln V is −1.69 eV and its dE/dP is 27.2 meV per GPa."]}, "run_times": {"this_property": ["r²SCAN+rVV10 relaxation in a fixed cell, 7 runs (6 atoms, 243 k-points): from 7 s (2 steps) to 16 s (4 steps) on 16 vCPUs (AMD EPYC), summing to 84 s.", "r²SCAN+rVV10 single point with band energies, 3 runs (6 atoms, bands at 75 k-points): from 17 s to 18 s (both of those: 144 k-points) on 4 vCPUs (AMD EPYC), summing to 53 s.", "Together these used 26 vCPU-minutes."]}}